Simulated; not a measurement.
{"formula": "LiRh2Ga", "space_group": "Fm-3m", "property": "Bader charges", "method": {"name": "r²SCAN, with Bader's analysis of the density", "program": "our DFT code", "known_error": "In our tests on over 100 crystals, our DFT code's and VASP's mean charges of an element differed by 0.01 e in the median, and by about 0.3 e at most, in perchlorates, where our DFT code's match a calculation with all the electrons."}, "notes": ["A Bader charge is not an oxidation state: in a salt it's usually smaller, and in an alloy it also counts how the atoms share the space.", "Our own script averages the atoms' charges, and gives any maximum of the density on a bond between two like atoms of a non-metal or metalloid to those atoms.", "Electrons between the atoms, as in an electride, count as an atom's unless the density has a maximum there."], "values": {"mean_charges_e": {"Li": 0.84, "Rh": -0.68, "Ga": 0.51}, "mean_basin_volumes_Å3": {"Li": 2.8, "Rh": 18.4, "Ga": 11.5}}, "structure": {"cell": {"a": 5.891}, "sites": [["Li", "4a", 0, 0, 0], ["Rh", "8c", 0.25, 0.25, 0.25], ["Ga", "4b", 0.5, 0.5, 0.5]], "relaxed_in": "r²SCAN", "starting_structure": "a calculated one from the Alexandria database"}, "ground_state": {"method": "r²SCAN", "program": "our DFT code", "energy_above_hull_meV_per_atom": 9, "magnetic_order": "none"}, "run_times": {"this_property": ["Our DFT code, r²SCAN single point with Bader charges (4 atoms, 16×16×16 k-mesh): 12 s on 4 vCPUs (Intel Xeon)."]}}